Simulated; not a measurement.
{"formula": "C10H16Cl2N4O3", "space_group": "P-1", "property": "effective masses", "method": {"name": "r²SCAN+rVV10 without spin–orbit coupling or phonons, as the bare bands' conductivity masses, averaged over each edge's carriers at 300 K", "program": "The DFT code and BoltzTraP2 26.3.1"}, "notes": ["A carrier's mass is the harmonic mean over directions.", "The distance to the next band is the least at one k-point, among the states within 0.1 eV of the edge.", "A density-of-states mass gives the effective density of states at 300 K, and can lie under the conductivity mass where a band isn't parabolic.", "Values are capped at 50 mₑ. A heavier mass is only rough, and the interpolation's noise can make it far too light.", "Coordinates of k are in the reciprocal axes of the conventional cell.", "The remaining notes are on the crystal's structure and ground state.", "In a crystal of molecules, the gap in r²SCAN+rVV10 was typically 35 to 45% narrower than by G₀W₀ in our tests."], "values": {"electron_mass_mₑ": 13, "electron_masses_by_direction_mₑ": {"at 8° from [1−1−1]": 5.7, "at 18° from the normal to the bc plane": 18, "at 11° from [01−1]": "over 50"}, "electron_density_of_states_mass_mₑ": 10, "effective_density_of_conduction_states_at_300_K_per_cm3": 8.1e+20, "conduction_bottom_at": "zone-boundary point k = (0, 0.5, −0.5)", "distance_to_the_next_conduction_band_eV": 0.03, "hole_mass_mₑ": 10, "hole_masses_by_direction_mₑ": {"at 2° from [011]": 3.5, "at 23° from the normal to the bc plane": "over 50", "at 16° from [11−1]": "over 50"}, "hole_density_of_states_mass_mₑ": 12, "effective_density_of_valence_states_at_300_K_per_cm3": 1e+21, "valence_top_at": "zone-boundary point k = (0, 0.5, −0.5)", "distance_to_the_next_valence_band_eV": 0.14}, "structure": {"cell": {"a": 6.859, "b": 9.894, "c": 11.47, "alpha": 110.65, "beta": 95.8, "gamma": 106.14}, "sites": [["C", "2i", 0.0611, 0.4251, 0.3377], ["C", "2i", 0.2233, 0.1113, 0.6603], ["C", "2i", 0.2385, 0.25, 0.7537], ["C", "2i", 0.2499, 0.9436, 0.4475], ["C", "2i", 0.2528, 0.1592, 0.0804], ["C", "2i", 0.2813, 0.0944, 0.5423], ["C", "2i", 0.2963, 0.7425, 0.1412], ["C", "2i", 0.3172, 0.3871, 0.7357], ["C", "2i", 0.3685, 0.2351, 0.5305], ["C", "2i", 0.3858, 0.3756, 0.6219], ["H", "2i", 0.0918, 0.5304, 0.791], ["H", "2i", 0.1312, 0.525, 0.4285], ["H", "2i", 0.0949, 0.6384, 0.6587], ["H", "2i", 0.1562, 0.3514, 0.3256], ["H", "2i", 0.1705, 0.1145, 0.1431], ["H", "2i", 0.1897, 0.2537, 0.8413], ["H", "2i", 0.194, 0.0734, 0.9822], ["H", "2i", 0.1868, 0.8477, 0.4747], ["H", "2i", 0.188, 0.6796, 0.2802], ["H", "2i", 0.204, 0.5172, 0.1019], ["H", "2i", 0.2196, 0.263, 0.0861], ["H", "2i", 0.2922, 0.5645, 0.9766], ["H", "2i", 0.4039, 0.9649, 0.1711], ["H", "2i", 0.4214, 0.8397, 0.0223], ["H", "2i", 0.4518, 0.4791, 0.6063], ["H", "2i", 0.4599, 0.6973, 0.8424], ["O", "2i", 0.0522, 0.4713, 0.2332], ["O", "2i", 0.3251, 0.5196, 0.8202], ["O", "2i", 0.4708, 0.1899, 0.1169], ["N", "2i", 0.2522, 0.7721, 0.2579], ["N", "2i", 0.2607, 0.5967, 0.0664], ["N", "2i", 0.2909, 0.9199, 0.3365], ["N", "2i", 0.3684, 0.8567, 0.1053], ["Cl", "2i", 0.1274, 0.95, 0.694], ["Cl", "2i", 0.4669, 0.2407, 0.3976]], "relaxed_in": "r²SCAN+rVV10", "starting_structure": "a measured one from the Crystallography Open Database"}, "ground_state": {"method": "r²SCAN+rVV10", "program": "dft", "energy_above_hull_meV_per_atom": 289, "magnetic_order": "none"}, "notes_on_the_results": {"notes": ["Electrons, whose edge lies at the zone-boundary point k = (0, 0.5, −0.5): 5.65 mₑ at 8° from [1−1−1], 18.2 at 18° from the normal to the bc plane and 150 at 11° from [01−1], with a harmonic mean of 12.6. Their density-of-states mass, with all bands and valleys, is 10.1 mₑ. At the edge's own wavevector, the next band lies 0.16 eV higher. Among the states within 0.1 eV of the edge, that vertical distance falls to about 0.03 eV.", "Holes, whose edge lies at the zone-boundary point k = (0, 0.5, −0.5): 3.51 mₑ at 2° from [011], 100 at 23° from the normal to the bc plane and 450 at 16° from [11−1], with a harmonic mean of 10.1. Their density-of-states mass, with all bands and valleys, is 11.9 mₑ. At the edge's own wavevector, the next band lies 0.20 eV lower. Among the states within 0.1 eV of the edge, that vertical distance falls to about 0.14 eV."], "on_the_method": {"known_error": "We have no test on crystals of molecules or on bands as narrow as its electrons' and holes', whose masses depend strongly on the functional, and whose real carriers often hop as small polarons."}}, "run_times": {"this_property": ["r²SCAN+rVV10 single point with band energies, 5 runs (70 atoms, 18 k-points): from 13 s (bands at 2 k-points) to 2.7 min (bands at 320 k-points) on 16 vCPUs (Intel Xeon), summing to 6.2 min.", "BoltzTraP2, band interpolation and Boltzmann transport (70 atoms, 4 bands, 308 irreducible k-points): 2 s on 4 vCPUs (AMD EPYC).", "Together these used 99 vCPU-minutes."]}}